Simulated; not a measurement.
{"formula": "NbCuGa", "space_group": "Amm2", "property": "orbital make-up of the electronic states", "method": {"name": "r²SCAN, with Löwdin's projections of the states", "program": "our DFT code", "known_error": "In our tests on 61 crystals, our DFT code and VASP agreed within 0.05 eV on a centre and 1 point on a share nine times in ten, but another choice of orbitals often changes a share by 10 to 60% of itself, and typically moves a centre by 0.1 eV, or by 0.3 for an early metal's d and 0.7 for a metal's p."}, "notes": ["Our DFT code projects the states on free atoms' orbitals, made orthogonal by Löwdin's method, and our own script averages over energy, so counts and shares are approximate.", "A shell's centre is the mean energy of the middle 80% of its filled states, over all its element's atoms, and its marks are the means around their 10% and 90% points. Its count includes its share of the bonds, so a formally empty shell has one too.", "Energies are from the Fermi level, and states are counted down to −12 eV, or −17 for Nb 4d, Ga 4s and Ga 4p. A shell may have gaps between its marks, so its centre is a mean and needn't be a level. Weight in a distant band can pull a mark far out, and the centre too.", "Densities of states are of both spins, and are converged to about 5%, except beside narrow peaks and in dips. Those at the Fermi level are averaged over about 0.1 eV, so beside a steep edge they take in its tail.", "The rest of the states lies in shells that aren't named, such as most elements' outer s, or in no orbital, as between the atoms. Most metals' empty p shells aren't projected on, so their neighbours' counts and shares take in part of that weight."], "structure": {"cell": {"a": 7.887, "b": 5.018, "c": 8.709}, "sites": [["Nb", "4c", 0.1814, 0, 0], ["Nb", "4c", 0.3142, 0, 0.331], ["Cu", "4c", 0.2486, 0, 0.6675], ["Cu", "4d", 0, 0.2445, 0.2523], ["Ga", "2a", 0, 0, 0.4958], ["Ga", "2b", 0.5, 0, 0.8363], ["Ga", "4e", 0.5, 0.2448, 0.08]], "relaxed_in": "r²SCAN", "starting_structure": "a calculated one from the Materials Project"}, "values": {"filled_shells": {"Nb 4d": {"electrons_per_atom": 4.4, "centre_eV": -1.73, "lower_mark_eV": -5.0, "upper_mark_eV": -0.3}, "Cu 3d": {"electrons_per_atom": 9.6, "centre_eV": -3.3, "lower_mark_eV": -4.3, "upper_mark_eV": -1.9}, "Ga 4s": {"electrons_per_atom": 1.0, "centre_eV": -7.45, "lower_mark_eV": -10.7, "upper_mark_eV": -2.4}, "Ga 4p": {"electrons_per_atom": 2.4, "centre_eV": -3.85, "lower_mark_eV": -8.3, "upper_mark_eV": -0.9}}, "states_at_the_fermi_level_per_eV_per_atom": 0.36, "mean_states_per_eV_per_atom_in_ranges_from_the_fermi_level": {"−1.5 to 0 eV": 0.85, "−0.3 to 0 eV": 0.57, "0 to 0.3 eV": 0.37, "0 to 1.5 eV": 0.34}, "shares_at_the_fermi_level_percent": {"Nb 4d": 62, "Ga 4p": 13, "Cu 3d": 12, "Ga 4s": 1, "the rest": 11}, "states_at_the_fermi_level_per_eV_per_atom_of_its_element": {"Nb 4d": 0.67, "Cu 3d": 0.13, "Ga 4s": 0.016, "Ga 4p": 0.14}}, "ground_state": {"method": "r²SCAN", "program": "our DFT code", "energy_above_hull_meV_per_atom": 51, "magnetic_order": "none"}, "notes_on_the_results": {"notes": ["Within 1.5 eV of the Fermi level the density of states, per eV and atom and averaged over about 0.1 eV, is highest (1.26) at −0.50 eV. It stays above half of that from −1.73 to −0.18 eV, which reaches beyond those 1.5 eV. Within 1.5 eV of the Fermi level it is lowest (0.24) at +0.50 eV.", "The remaining notes are on the crystal's structure and ground state.", "The crystal lies 51 meV per atom above another structure of this formula, one from our own calculations in space group Cmcm."]}, "run_times": {"this_property": ["Our DFT code, r²SCAN single point with density of states (12 atoms, 320 k-points, 2,025-point k-mesh for the density of states): 68 s on 16 vCPUs (AMD EPYC)."]}}